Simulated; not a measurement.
{"formula": "KNdP4O12", "space_group": "P2_1", "property": "large polarons", "method": {"name": "r²SCAN, by Fröhlich's model and Feynman's solution of it, from the band masses, the Born charges and the vibrations at Γ", "program": "our DFT code", "known_error": "In our tests on six simple semiconductors and halides, the electrons' coupling lay within 20% of the value that follows from measurements in five (listed by Devreese, arXiv:cond-mat/0004497) and was half of it in CuCl (whose measured phonon we took from memory), and holes, edges of d or f bands and compounds of Pb, Bi or Po weren't tested; none of those tests used our PAW files with 4f in the core."}, "notes": ["With 4f held in the core, the band edges are those of the other electrons, and the real crystal may have a 4f level between them.", "Masses are in electron masses, at the polar phonons' energy from each band edge, and α is the Fröhlich coupling. The model leaves out short-range forces, which can trap a carrier whatever its α.", "Here k is in the reciprocal vectors of the cell that is given.", "The remaining notes are on the crystal's structure and ground state.", "Nd is calculated as trivalent, with its 4f electrons held in the core, so their moment and levels are left out. Its PAW file is pslibrary's, regenerated with an added f projector that was set by agreement with VASP.", "The gap in r²SCAN is usually too narrow, but the 4f levels that are left out, above all Pr's and Tb's, can really lie inside a wide gap, and make the real one narrower still."], "caution": "Some of these results are doubtful; see the notes after them.", "values": {"electron_frohlich_coupling": 3.0, "electron_polaron_binding_meV": 178, "electron_polaron_mass_m_e": 1.1, "hole_frohlich_coupling": 8.86, "hole_polaron_binding_meV": null, "hole_polaron_mass_m_e": null, "mean_longitudinal_polar_phonon_meV": 57}, "structure": {"cell": {"a": 7.301, "b": 8.473, "c": 8.022, "beta": 91.95}, "sites": [["K", "2a", 0.2305, 0.0117, 0.2798], ["Nd", "2a", 0.2649, 0.6967, 0.7572], ["P", "2a", 0.0659, 0.0732, 0.901], ["P", "2a", 0.121, 0.4435, 0.3973], ["P", "2a", 0.3979, 0.2755, 0.8963], ["P", "2a", 0.501, 0.5486, 0.3803], ["O", "2a", 0.0365, 0.2896, 0.3501], ["O", "2a", 0.0424, 0.5793, 0.2753], ["O", "2a", 0.0648, 0.604, 0.9641], ["O", "2a", 0.1099, 0.501, 0.5716], ["O", "2a", 0.1841, 0.9316, 0.9258], ["O", "2a", 0.1871, 0.228, 0.874], ["O", "2a", 0.331, 0.9488, 0.6127], ["O", "2a", 0.3298, 0.4353, 0.3448], ["O", "2a", 0.4162, 0.4356, 0.823], ["O", "2a", 0.4622, 0.2458, 0.0718], ["O", "2a", 0.4696, 0.6499, 0.5285], ["O", "2a", 0.4914, 0.652, 0.2144]], "relaxed_in": "r²SCAN", "starting_structure": "a measured one from the Crystallography Open Database"}, "ground_state": {"method": "r²SCAN", "program": "our DFT code", "energy_above_hull_meV_per_atom": 0, "magnetic_order_without_4f_moments": "none"}, "notes_on_the_results": {"notes": ["ε∞ is 2.56 and ε₀ is 6.46, and 1/ε∞ − 1/ε₀, as a mean over directions, is 0.235. The longitudinal polar modes that screen most lie between 23 and 162 meV. One mean stands for them only roughly.", "Electrons, at Γ: the conductivity mass is 0.57, and α uses ⟨√m⟩² = 0.57. Summed over the polar modes, α is 3.00, and with a mean phonon of 57 meV the length √(ħ/2mω) is 10.8 Å. The polaron is bound by 178 meV, and its mass is 1.1.", "Holes, at the zone-boundary point k = (0.5, 0, −0.5): the conductivity mass is 4.9, and α uses ⟨√m⟩² = 5.2, over 2 bands. Summed over the polar modes, α is 8.86, and with a mean phonon of 58 meV the length √(ħ/2mω) is 3.6 Å. The polaron is bound by 652 meV, and its mass is 1300. With the band's anisotropy, the coupling is taken to add to the polaron's mass as α = 11.92 would in a round band. The bands' mixing, which is left out, would make the polaron heavier. By direction and band, the masses run from about 2.4 to 34 or more, so one mass stands for them only roughly. The polaron's binding and mass count as no value, since so strongly coupled a carrier may well trap itself and hop, which a large polaron's model doesn't describe. At Γ the valence bands are within 0.03 eV of this edge, which a parabola with that conductivity mass wouldn't be, so the holes' values are rough."]}, "run_times": {"this_property": ["Our DFT code, r²SCAN DFPT Γ-point phonons, permittivity and Born charges with their ground state (36 atoms, 24 k-points): 46 min on 16 vCPUs (Intel Xeon).", "Our DFT code, r²SCAN single point with band energies, 2 runs (36 atoms, 24 k-points, bands at 105 k-points): 72 to 99 s each on 16 vCPUs (Intel Xeon).", "Together these used 13 vCPU-hours."]}}